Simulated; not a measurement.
{"series": "A free film of cubic (fluorite, Fm-3m) CeO2 with (110) faces, 8 layers of cations thick, bare", "what_changes": "the strain", "about": "These values are gathered from the members' own records, and the series may have further members that aren't given here. A pair of members is compared in the methods that have both. The methods disagree on it if two put it in opposite orders, each by more than any stated margin, and it's otherwise too close to tell if one is within that margin. Signs are counted likewise. A percentage is null where the mean size is within the margin. Agreement between methods doesn't show that they're right.", "quantities": [{"quantity": "the mean surface energy of its two faces, in J/m²", "methods_and_checks": ["Single points, in VASP unless another code is named, on r²SCAN+rVV10 structures that the learned potential PET-MAD searched, at 0 K with static nuclei. One-shot HSE06 is HSE06's energy and levels on r²SCAN+rVV10's orbitals, without self-consistency. r²SCAN+rVV10's bare surface energies, as means over Wulff shapes, against 17 measured on oxides, nearly all by calorimetry on powders: 28% off on average (our mark is 25%), and 7 are too large in size; the changes between them are 79% off (mark 50%), and 37 of 49 go the right way. This missed our marks. The measurements disagree too: monoclinic ZrO2 has 3.45 J/m² by its heat of solution (Radha et al., 2009), and 1.93 by that of adsorbing water (Drazin and Castro, 2015). r²SCAN+rVV10's shifts of the outer atoms, against 18 from diffraction on TiO2, Al2O3, MgO and ZnO: 64% off on average (our mark is 40%), and 12 are too large in size; 16 of 18 have the right sign. This missed our marks. A search with twice the effort, from another seed, found a lower form, by over 0.02 J/m², in 0 of 40 bare films that keep their phase. The largest gain was 0.00 J/m², or 0% of their mean surface energy. The records give the forms so found, but a film with no such start may have missed as much."], "members": [{"member": "at -2% biaxial strain", "r²SCAN+rVV10": 1.427, "r²SCAN": 1.203, "PBEsol": 1.142, "LDA": 1.335, "one-shot HSE06": 1.15, "HSE06": 1.156}, {"member": "at its crystal's own lattice", "r²SCAN+rVV10": 1.435, "r²SCAN": 1.217, "PBEsol": 1.154, "LDA": 1.341, "one-shot HSE06": 1.162, "HSE06": 1.169}, {"member": "at +2% biaxial strain", "r²SCAN+rVV10": 1.431, "r²SCAN": 1.22, "PBEsol": 1.156, "LDA": 1.336, "one-shot HSE06": 1.164, "HSE06": 1.169}, {"member": "with its lattice free", "r²SCAN+rVV10": 1.392, "r²SCAN": 1.182, "PBEsol": 1.101, "LDA": 1.27, "one-shot HSE06": 1.087, "HSE06": 1.099}], "agreement": {"margin": 0.02, "all methods": {"on_each_member's_sign": {"agree": 4, "disagree": 0}, "on_each_pair's_order": {"agree": 3, "disagree": 0, "too_close_to_tell": 3}}, "r²SCAN against r²SCAN+rVV10": {"on_each_member's_sign": {"agree": 4, "disagree": 0}, "on_each_pair's_order": {"agree": 3, "disagree": 0, "too_close_to_tell": 3}, "mean_difference": -0.216, "mean_absolute_difference_as_percent_of_the_mean_size": 15.2, "mean_absolute_difference_in_changes_between_members_as_percent_of_their_mean_size": 36.8}, "PBEsol against r²SCAN+rVV10": {"on_each_member's_sign": {"agree": 4, "disagree": 0}, "on_each_pair's_order": {"agree": 3, "disagree": 0, "too_close_to_tell": 3}, "mean_difference": -0.283, "mean_absolute_difference_as_percent_of_the_mean_size": 19.9, "mean_absolute_difference_in_changes_between_members_as_percent_of_their_mean_size": 39.1}, "LDA against r²SCAN+rVV10": {"on_each_member's_sign": {"agree": 4, "disagree": 0}, "on_each_pair's_order": {"agree": 3, "disagree": 0, "too_close_to_tell": 3}, "mean_difference": -0.101, "mean_absolute_difference_as_percent_of_the_mean_size": 7.1, "mean_absolute_difference_in_changes_between_members_as_percent_of_their_mean_size": 68.4}, "one-shot HSE06 against r²SCAN+rVV10": {"on_each_member's_sign": {"agree": 4, "disagree": 0}, "on_each_pair's_order": {"agree": 3, "disagree": 0, "too_close_to_tell": 3}, "mean_difference": -0.281, "mean_absolute_difference_as_percent_of_the_mean_size": 19.7, "mean_absolute_difference_in_changes_between_members_as_percent_of_their_mean_size": 88.7}, "HSE06 against r²SCAN+rVV10": {"on_each_member's_sign": {"agree": 4, "disagree": 0}, "on_each_pair's_order": {"agree": 3, "disagree": 0, "too_close_to_tell": 3}, "mean_difference": -0.273, "mean_absolute_difference_as_percent_of_the_mean_size": 19.2, "mean_absolute_difference_in_changes_between_members_as_percent_of_their_mean_size": 73.7}}}, {"quantity": "the film's energy over the compound's usual crystal, in meV per cation", "methods_and_checks": ["Single points, in VASP unless another code is named, on r²SCAN+rVV10 structures that the learned potential PET-MAD searched, at 0 K with static nuclei. One-shot HSE06 is HSE06's energy and levels on r²SCAN+rVV10's orbitals, without self-consistency. r²SCAN+rVV10's bare surface energies, as means over Wulff shapes, against 17 measured on oxides, nearly all by calorimetry on powders: 28% off on average (our mark is 25%), and 7 are too large in size; the changes between them are 79% off (mark 50%), and 37 of 49 go the right way. This missed our marks. The measurements disagree too: monoclinic ZrO2 has 3.45 J/m² by its heat of solution (Radha et al., 2009), and 1.93 by that of adsorbing water (Drazin and Castro, 2015). r²SCAN+rVV10's shifts of the outer atoms, against 18 from diffraction on TiO2, Al2O3, MgO and ZnO: 64% off on average (our mark is 40%), and 12 are too large in size; 16 of 18 have the right sign. This missed our marks. A search with twice the effort, from another seed, found a lower form, by over 0.02 J/m², in 0 of 40 bare films that keep their phase. The largest gain was 0.00 J/m², or 0% of their mean surface energy. The records give the forms so found, but a film with no such start may have missed as much."], "members": [{"member": "at -2% biaxial strain", "r²SCAN+rVV10": 476.2, "r²SCAN": 413.2, "PBEsol": 372.4, "LDA": 414.0, "one-shot HSE06": 371.1, "HSE06": 374.5}, {"member": "at its crystal's own lattice", "r²SCAN+rVV10": 466.2, "r²SCAN": 395.5, "PBEsol": 375.1, "LDA": 435.8, "one-shot HSE06": 377.7, "HSE06": 379.8}, {"member": "at +2% biaxial strain", "r²SCAN+rVV10": 512.6, "r²SCAN": 433.7, "PBEsol": 432.0, "LDA": 513.4, "one-shot HSE06": 440.6, "HSE06": 441.1}, {"member": "with its lattice free", "r²SCAN+rVV10": 452.2, "r²SCAN": 383.9, "PBEsol": 357.7, "LDA": 412.8, "one-shot HSE06": 353.3, "HSE06": 357.2}], "agreement": {"margin": 3.0, "all methods": {"on_each_member's_sign": {"agree": 4, "disagree": 0}, "on_each_pair's_order": {"agree": 4, "disagree": 1, "too_close_to_tell": 1}}, "r²SCAN against r²SCAN+rVV10": {"on_each_member's_sign": {"agree": 4, "disagree": 0}, "on_each_pair's_order": {"agree": 6, "disagree": 0}, "mean_difference": -70.2, "mean_absolute_difference_as_percent_of_the_mean_size": 14.7, "mean_absolute_difference_in_changes_between_members_as_percent_of_their_mean_size": 26.2}, "PBEsol against r²SCAN+rVV10": {"on_each_member's_sign": {"agree": 4, "disagree": 0}, "on_each_pair's_order": {"agree": 5, "disagree": 0, "too_close_to_tell": 1}, "mean_difference": -92.5, "mean_absolute_difference_as_percent_of_the_mean_size": 19.4, "mean_absolute_difference_in_changes_between_members_as_percent_of_their_mean_size": 38.2}, "LDA against r²SCAN+rVV10": {"on_each_member's_sign": {"agree": 4, "disagree": 0}, "on_each_pair's_order": {"agree": 4, "disagree": 1, "too_close_to_tell": 1}, "mean_difference": -32.8, "mean_absolute_difference_as_percent_of_the_mean_size": 7.0, "mean_absolute_difference_in_changes_between_members_as_percent_of_their_mean_size": 103.6}, "one-shot HSE06 against r²SCAN+rVV10": {"on_each_member's_sign": {"agree": 4, "disagree": 0}, "on_each_pair's_order": {"agree": 5, "disagree": 1}, "mean_difference": -91.1, "mean_absolute_difference_as_percent_of_the_mean_size": 19.1, "mean_absolute_difference_in_changes_between_members_as_percent_of_their_mean_size": 57.4}, "HSE06 against r²SCAN+rVV10": {"on_each_member's_sign": {"agree": 4, "disagree": 0}, "on_each_pair's_order": {"agree": 5, "disagree": 1}, "mean_difference": -88.6, "mean_absolute_difference_as_percent_of_the_mean_size": 18.6, "mean_absolute_difference_in_changes_between_members_as_percent_of_their_mean_size": 51.9}}}, {"quantity": "the film's gap, in eV", "methods_and_checks": ["Single points, in VASP unless another code is named, on r²SCAN+rVV10 structures that the learned potential PET-MAD searched, at 0 K with static nuclei. One-shot HSE06 is HSE06's energy and levels on r²SCAN+rVV10's orbitals, without self-consistency. The crystals' ionisation energies in HSE06, one-shot or self-consistent, against 9 from photoemission on oxides and GaN: 7% off on average (our mark is 10%), and 3 are too large in size; the changes between them are 71% off (mark 50%), and 24 of 27 go the right way. This missed our marks. A search with twice the effort, from another seed, found a lower form, by over 0.02 J/m², in 0 of 40 bare films that keep their phase. The largest gain was 0.00 J/m², or 0% of their mean surface energy. The records give the forms so found, but a film with no such start may have missed as much. One-shot gaps are wider than self-consistent ones by 10% in TiO2, 32% in CeO2, and within 5% of them in our other compounds that had both."], "members": [{"member": "at -2% biaxial strain", "r²SCAN+rVV10": 1.82, "one-shot HSE06": 4.13, "HSE06": 3.08}, {"member": "at its crystal's own lattice", "r²SCAN+rVV10": 1.79, "one-shot HSE06": 4.08, "HSE06": 3.03}, {"member": "at +2% biaxial strain", "r²SCAN+rVV10": 1.75, "one-shot HSE06": 4.06, "HSE06": 2.99}, {"member": "with its lattice free", "r²SCAN+rVV10": 1.92, "one-shot HSE06": 4.2, "HSE06": 3.17}], "agreement": {"margin": 0.05, "all methods": {"on_each_member's_sign": {"agree": 4, "disagree": 0}, "on_each_pair's_order": {"agree": 4, "disagree": 0, "too_close_to_tell": 2}}, "one-shot HSE06 against r²SCAN+rVV10": {"on_each_member's_sign": {"agree": 4, "disagree": 0}, "on_each_pair's_order": {"agree": 4, "disagree": 0, "too_close_to_tell": 2}, "mean_difference": 2.3, "mean_absolute_difference_as_percent_of_the_mean_size": 126.2, "mean_absolute_difference_in_changes_between_members_as_percent_of_their_mean_size": 20.4}, "HSE06 against r²SCAN+rVV10": {"on_each_member's_sign": {"agree": 4, "disagree": 0}, "on_each_pair's_order": {"agree": 4, "disagree": 0, "too_close_to_tell": 2}, "mean_difference": 1.25, "mean_absolute_difference_as_percent_of_the_mean_size": 68.5, "mean_absolute_difference_in_changes_between_members_as_percent_of_their_mean_size": 13.0}}}, {"quantity": "the crystal's ionisation energy through the film's faces, as their mean, in eV", "methods_and_checks": ["Single points, in VASP unless another code is named, on r²SCAN+rVV10 structures that the learned potential PET-MAD searched, at 0 K with static nuclei. One-shot HSE06 is HSE06's energy and levels on r²SCAN+rVV10's orbitals, without self-consistency. The crystals' ionisation energies in HSE06, one-shot or self-consistent, against 9 from photoemission on oxides and GaN: 7% off on average (our mark is 10%), and 3 are too large in size; the changes between them are 71% off (mark 50%), and 24 of 27 go the right way. This missed our marks. A search with twice the effort, from another seed, found a lower form, by over 0.02 J/m², in 0 of 40 bare films that keep their phase. The largest gain was 0.00 J/m², or 0% of their mean surface energy. The records give the forms so found, but a film with no such start may have missed as much. One-shot gaps are wider than self-consistent ones by 10% in TiO2, 32% in CeO2, and within 5% of them in our other compounds that had both."], "members": [{"member": "at -2% biaxial strain", "r²SCAN+rVV10": 5.4, "one-shot HSE06": 5.92, "HSE06": 6.01}, {"member": "at its crystal's own lattice", "r²SCAN+rVV10": 5.51, "one-shot HSE06": 6.04, "HSE06": 6.12}, {"member": "at +2% biaxial strain", "r²SCAN+rVV10": 5.53, "one-shot HSE06": 6.05, "HSE06": 6.13}, {"member": "with its lattice free", "r²SCAN+rVV10": 5.53, "one-shot HSE06": 6.06, "HSE06": 6.13}], "agreement": {"margin": 0.05, "all methods": {"on_each_member's_sign": {"agree": 4, "disagree": 0}, "on_each_pair's_order": {"agree": 3, "disagree": 0, "too_close_to_tell": 3}}, "one-shot HSE06 against r²SCAN+rVV10": {"on_each_member's_sign": {"agree": 4, "disagree": 0}, "on_each_pair's_order": {"agree": 3, "disagree": 0, "too_close_to_tell": 3}, "mean_difference": 0.525, "mean_absolute_difference_as_percent_of_the_mean_size": 9.6, "mean_absolute_difference_in_changes_between_members_as_percent_of_their_mean_size": 9.8}, "HSE06 against r²SCAN+rVV10": {"on_each_member's_sign": {"agree": 4, "disagree": 0}, "on_each_pair's_order": {"agree": 3, "disagree": 0, "too_close_to_tell": 3}, "mean_difference": 0.605, "mean_absolute_difference_as_percent_of_the_mean_size": 11.0, "mean_absolute_difference_in_changes_between_members_as_percent_of_their_mean_size": 9.8}}}, {"quantity": "the mean surface stress, in N/m", "methods_and_checks": ["Single points, in VASP unless another code is named, on r²SCAN+rVV10 structures that the learned potential PET-MAD searched, at 0 K with static nuclei. One-shot HSE06 is HSE06's energy and levels on r²SCAN+rVV10's orbitals, without self-consistency. It hasn't been checked against measurements. A search with twice the effort, from another seed, found a lower form, by over 0.02 J/m², in 0 of 40 bare films that keep their phase. The largest gain was 0.00 J/m², or 0% of their mean surface energy. The records give the forms so found, but a film with no such start may have missed as much."], "members": [{"member": "at -2% biaxial strain", "r²SCAN+rVV10": 1.79}, {"member": "at its crystal's own lattice", "r²SCAN+rVV10": 1.45}, {"member": "at +2% biaxial strain", "r²SCAN+rVV10": 1.18}]}]}